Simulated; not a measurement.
{"formula": "Na2PSeS2", "space_group": "C2/m", "property": "relaxed structure and formation energy", "method": {"name": "r²SCAN", "program": "dft", "known_error": "On compounds other than oxides and halides in our tests, it missed measured formation enthalpies by 0.06 eV per atom and volumes by 1.6% on average. Its competing phases and elements may have used any of our builds. Put on one zero, their energies agreed within 0.13 meV per atom in nine of ten, but about one magnetic run in fifty ended in another state."}, "notes": ["A learned potential took the relaxation's first steps, and DFT finished it. No distortion of lower symmetry was looked for, except any that an order of spins or orbitals brings, so the crystal may be unstable against one.", "The hull is built from a list of measured and predicted phases of these elements, in the same method. Most of those were relaxed by a learned potential and then loosely by DFT, which in a few left the potential's cell as it was.", "A label such as Na1 counts that element's sites, in the structure's order.", "Our list of phases has no other structure of this formula, so none was compared.", "The gap in r²SCAN is typically 20 to 30% too narrow, by our tests."], "values": {"formation_energy_eV_per_atom": -0.961, "energy_above_hull_meV_per_atom": 0, "cohesive_energy_eV_per_atom": 3.29, "band_gap_eV": 2.92, "gap_is_direct": false, "least_direct_gap_eV": 3.16, "density_g_per_cm3": 2.58, "volume_Å3_per_atom": 23.56, "magnetic_order": "none", "dimensions_of_bonding": 3, "is_polar": false, "nearest_neighbours_Å": {"P–S": 2.03, "P–Se": 2.19, "Na–S": 2.84}, "neighbours": {"Na1": "4 S (2 at 2.84 and 2 at 2.92 Å) and 2 Se at 2.99 Å [NaS₄Se₂ octahedron, angles 85 to 103°]", "Na2": "4 S (2 at 2.89 and 2 at 3.00 Å) and 2 Se at 3.01 Å [NaS₄Se₂ octahedron, angles 73 to 110°]", "P": "2 S at 2.03 Å, 1 Se at 2.19 Å and 1 P at 2.29 Å", "Se": "1 P at 2.19 Å and 4 Na (2 at 2.99 and 2 at 3.01 Å)", "S": "1 P at 2.03 Å and 4 Na at 2.84 to 3.00 Å"}, "shortest_distances_of_other_pairs_Å": {"Na–Na": 3.66}, "lowest_mixture_of_other_formulas": [{"formula": "Na4P2S6", "space_group": "C2/m", "share_of_atoms": 0.667, "formation_energy_eV_per_atom": -1.012, "structure_is_from": "the Materials Project"}, {"formula": "Na4P2Se6", "space_group": "C2/m", "share_of_atoms": 0.333, "formation_energy_eV_per_atom": -0.857, "structure_is_by_analogy": true}], "energy_above_that_mixture_meV_per_atom": -1}, "structure": {"cell": {"a": 6.891, "b": 11.255, "c": 7.554, "beta": 105.17}, "sites": [["Na", "4g", 0, 0.1651, 0], ["Na", "4h", 0, 0.3048, 0.5], ["P", "4i", 0.4468, 0, 0.8432], ["Se", "4i", 0.2808, 0, 0.2553], ["S", "8j", 0.2155, 0.3487, 0.2259]], "relaxed_in": "r²SCAN", "before_relaxation": {"source": "a calculated one, made by putting other elements into a structure from the Materials Project or the Crystallography Open Database and relaxing it with the learned potential PET-OMat", "space_group": "C2/m", "cell": {"a": 6.945, "b": 11.34, "c": 7.67, "beta": 104.33}, "sites": [["Na", "4g", 0, 0.1654, 0], ["Na", "4h", 0, 0.3084, 0.5], ["P", "4i", 0.4481, 0, 0.8444], ["Se", "4i", 0.2785, 0, 0.255], ["S", "8j", 0.212, 0.3489, 0.2236]]}}, "notes_on_the_results": {"notes": ["Through its 2 Se and 4 S, Na1 shares edges with 7 Na, and corners with 4 Na (Na–S/Se–Na 164 to 170°) and 6 P. Through its 2 Se and 4 S, Na2 shares edges with 7 Na and 2 P, and corners with 4 Na (Na–S/Se–Na 164 to 170°) and 2 P. Through its 1 Se and 2 S, P shares edges with 2 Na, and corners with 8 Na.", "The formation energy is relative to bcc Na, black P (measured enthalpies usually start from red P or else from white P, which lies higher), trigonal Se and orthorhombic S₈.", "No moments survive from a start with parallel spins.", "The band gap is indirect, from a point near k = (0.26, 1, −0.15) to the zone-boundary point k = (0, 0, 0.5). The least direct gap lies at a point near k = (0.33, 1, −0.09). Here k is in the reciprocal axes of the conventional cell."]}, "run_times": {"relaxation_and_ground_state": ["The learned potential PET-MAD, first guess at the structure, which DFT may not use (12 atoms): 14 s on 4 vCPUs (AMD EPYC).", "r²SCAN single point (12 atoms, 30 k-points, spin-polarised): 27 s on 4 vCPUs (Intel Xeon).", "r²SCAN single point (12 atoms, 180 k-points): 7 s on 16 vCPUs (Intel Xeon).", "r²SCAN relaxation (12 atoms, 30 k-points, 7 steps): 34 s on 4 vCPUs (Intel Xeon).", "r²SCAN single point with band energies (12 atoms, 30 k-points, bands at 80 k-points): 16 s on 16 vCPUs (Intel Xeon).", "r²SCAN single point with band energies, 2 runs (12 atoms, 30 k-points): 15 s (bands at 31 k-points) and 15 s (bands at 10 k-points) on 4 vCPUs (Intel Xeon).", "Together these used 13 vCPU-minutes."]}}